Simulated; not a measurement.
{"formula": "Cs2NaC6N9", "space_group": "P6_3/m", "property": "surface energy and band edges", "of": {"face": "(1 1 -2 0)", "termination": "N, with half a plane of C4N4 at 0.41 Å, half a plane of C4N4 at 0.62 Å, N at 0.79 Å and N at 1.48 Å beneath it as cut"}, "method": {"name": "r²SCAN on a slab, with HSE06 for the band edges that are marked so", "program": "dft", "known_error": "In our tests on ten faces, ionisation energies were on average 0.4 eV off in HSE06 and 0.8 in r²SCAN, and up to 1.1 and 1.7 too low (MgO), and seven faces' affinities 0.3 and 0.4 eV off on average, and up to 0.9 and 1.2; the surface energy is untested."}, "notes": ["The band edges are the crystal's own, and leave out the face's states in the gap.", "The cut isn't flat, but goes round some atoms.", "The cut breaks 17.9 Cs–N (3.25 to 3.78 Å) and 4.5 Cs–C (3.64 Å) bonds per nm², for the two new faces together.", "The slab is bare and stoichiometric. A learned potential (PET-OMat) chose its cut and starting positions, from which r²SCAN relaxed it, with its middle held. A reconstruction may have been missed.", "The remaining notes are on the crystal's structure and ground state.", "The gap in r²SCAN is typically 20 to 30% too narrow, by our tests."], "caution": "Some of these results are doubtful; see the notes after them.", "structure": {"cell": {"a": 7.01, "c": 14.721}, "sites": [["Cs", "4f", "1/3", "2/3", 0.0716], ["Na", "2b", 0, 0, 0], ["C", "12i", 0.1442, 0.3403, 0.6726], ["N", "6h", 0.357, 0.2907, 0.25], ["N", "12i", 0.13, 0.8025, 0.5984]], "relaxed_in": "r²SCAN", "starting_structure": "a calculated one from the Materials Project", "slab": {"atoms": 180, "thickness_A": 17.5, "surface_cell": {"a": 12.14, "b": 14.72, "gamma": 90.0}}}, "values": {"surface_energy_J_per_m2": 0.19, "ionisation_energy_eV": 6.79, "electron_affinity_eV": 1.86, "ionisation_energy_hse06_eV": 7.35, "electron_affinity_hse06_eV": 1.62, "gap_at_face_eV": 4.25, "filled_surface_states_above_valence_top_eV": 0.68, "tensile_surface_stress_averaged_over_directions_N_per_m": -0.1, "outer_atoms_move_out_from_slab_middle_A": {"N": 0.24}}, "ground_state": {"method": "r²SCAN", "program": "dft", "energy_above_hull_meV_per_atom": 118, "magnetic_order": "none"}, "notes_on_the_results": {"notes": ["Relaxing moves N atoms by up to 1.4 Å, so the values are of a face that has rearranged, and may no longer end as it was cut.", "Another cut of this face gives 0.16 J/m²."]}, "run_times": {"this_property": ["The learned potential PET-OMat, first guess at the structure, which DFT may not use (36 atoms): 16 s on 4 vCPUs (AMD EPYC).", "The learned potential PET-OMat, screening and relaxations of candidate slabs, 6 runs: from 11 s (at most 128 atoms) to 21 min (at most 200 atoms, 6 faces) on 16 vCPUs (AMD EPYC), summing to 63 min.", "r²SCAN relaxation in a fixed cell, 10 runs (cell with vacuum): from 36 s (108 atoms, 6 k-points, 4 steps) to 4.5 min (288 atoms, 2 k-points, 8 steps) on 16 vCPUs (AMD EPYC), summing to 23 min.", "r²SCAN single point, 22 runs: from 11 s (72 atoms, 2 k-points, cell with vacuum) to 16 min (108 atoms, 32 k-points, cell with vacuum) on 16 vCPUs, summing to 59 min.", "r²SCAN single point, 3 runs (36 atoms): from 41 s (24 k-points) to 50 s (30 k-points) on 4 vCPUs (Intel Xeon), summing to 2.3 min.", "r²SCAN single point with band energies, 5 runs (cell with vacuum): from 48 s (108 atoms, 6 k-points, bands at 14 k-points) to 11 min (288 atoms, 4 k-points, bands at 9 k-points) on 16 vCPUs, summing to 25 min.", "r²SCAN single point with band energies (36 atoms, 18 k-points, bands at 1 k-point): 23 s on 4 vCPUs (Intel Xeon).", "HSE06 single point, 6 runs: from 22 s (36 atoms, 18 k-points) to 12 min (180 atoms, 1 k-point, cell with vacuum) on 16 vCPUs, summing to 18 min.", "Together these used 50 vCPU-hours.", "These runs were for 7 cuts of its faces together."]}}